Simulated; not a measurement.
{"material": "Hf₃Ge₂ on O-terminated diamond(001)", "family": "contacts to diamond", "design": {"semiconductor": "diamond", "face": "(001)", "contact": "Hf3Ge2", "termination": "O"}, "name": "Hf₃Ge₂ on O-terminated diamond(001)", "semiconductor": "diamond", "semiconductor_face": "(001)", "contact": "Hf3Ge2", "contact_structure": "U₃Si₂ type", "contact_space_group": "P4/mbm", "spin": "none, so any magnetic order is left out", "terminating_element": "O", "segregated_element": null, "method": "Periodic cells of alternating semiconductor and contact, each with two interfaces and its own orientation of the contact, which takes the strain. The learned potential PET-MAD chose each cell's endings and arrangement. Our DFT code then relaxed all but the semiconductor's middle in r²SCAN (PAW, 480 eV). A barrier joins r²SCAN's Fermi level to the bulk's HSE06 band edges through the electrostatic potential in that middle, with spin–orbit coupling in the valence edge. It and the interface energy are means of the cell's two interfaces. The interface energy is against the bulk semiconductor and the strained contact, whose strain energy is the learned potential's, at the chemical potentials given, which are in the middle of any range that is left free, and against the pure element for any added atoms. That with no reservoir has each cell at the potentials that favour it least, of those that the two crystals allow. A relaxation has settled once its forces are under 0.12 eV/Å and the next step promises under 0.03 eV, or once they are under 0.35 eV/Å and two steps have gained under 0.03 eV.", "check_against_measurements": {"summary": "This method failed its comparison with measurements on such contacts. Against published hole barriers of 38 contacts on bare or terminated diamond, it was 0.62 eV off (root mean square), and 0.31 eV too high on average. The difference between two contacts or terminations was 0.66 eV off, which ties with the 0.67 eV of predicting none. Compounds and interface energies are unchecked. That comparison came before terminated faces were made to keep their order, and a rerun of most of those cases was no better. The calculated gap is 5.30 eV, against a measured 5.47 (as quoted by Baumann and Nemanich, Journal of Applied Physics 83, 2072, 1998). So these values are this method's, and aren't known to be a real contact's.", "properties": {}}, "notes": ["with one cell, the barrier is that of the arrangement found, and another search could give a different one", "the interface energy includes the added atoms' binding, against their own gas or crystal, so it can be negative", "every interface is clean and at 0 K; the search lets the outer 3 to 4 Å of each crystal mix, which for a reactive metal can take up most or all of the contact, as that may be only 11 Å thick", "the search is short and can miss the lowest arrangement, and the barriers have no image lowering or band bending", "the k-mesh is shifted to leave out the zone's centre, so states at a band's very edge aren't sampled; a negative barrier means that the Fermi level lies in the band, and its size is rough", "VASP supplied the band edges' small steps from the k-mesh to the true extrema, and the spin–orbit shift", "each face has one terminating atom for each of its outer atoms, and the search favoured arrangements that keep that layer on it under the contact"], "electron_barrier_eV": 3.22, "hole_barrier_eV": 2.07, "hse06_band_gap_eV": 5.3, "interface_energy_J_per_m2": -4.69, "interface_energy_with_no_reservoir_J_per_m2": -4.49, "values_are": "means over the cells", "cells_without_a_result": 0, "barrier_standard_error_eV": 0.52, "barrier_standard_error_is": "from the 0.52 eV by which such a contact's cells usually scatter", "chemical_potentials_against_the_elements_eV": {"C": 0.0, "Hf": -0.63, "Ge": -0.95}, "cells": [{"contact_face": "(001)", "contact_strains_percent": [0.1, 0.1], "area_angstrom2": 50.7, "formula": "C136Ge12Hf20O16", "electron_barrier_eV": 3.22, "hole_barrier_eV": 2.07, "interface_energy_J_per_m2": -4.69, "rough_electron_barriers_at_the_semiconductors_upper_and_lower_faces_from_the_field_in_its_middle_eV": [3.69, 2.76], "k_mesh": [4, 4, 1], "largest_force_eV_per_angstrom": 0.204, "relaxation_settled": true, "thickest_mixed_layer_angstrom": 0.0, "contact_atoms": 32, "contact_atoms_over_3.6_angstrom_from_the_semiconductors": 25, "structure_from_the_learned_potential": {"lattice_angstrom": [[5.035, 5.035, 0.0], [-5.035, 5.035, 0.0], [0.173, 1.297, 30.548]], "species": ["Ge", "Hf", "Hf", "Ge", "Ge", "Ge", "Hf", "Hf", "Hf", "Hf", "O", "O", "O", "O", "O", "O", "O", "O", "C", "C", "C", "C", "C", "C", "C", "C", "C", "C", "C", "C", "C", "C", "C", "C", "C", "C", "C", "C", "C", "C", "C", "C", "C", "C", "C", "C", "C", "C", "C", "C", "C", "C", "C", "C", "C", "C", "C", "C", "C", "C", "C", "C", "C", "C", "C", "C", "C", "C", "C", "C", "C", "C", "C", "C", "C", "C", "C", "C", "C", "C", "C", "C", "C", "C", "C", "C", "C", "C", "C", "C", "C", "C", "C", "C", "C", "C", "C", "C", "C", "C", "C", "C", "C", "C", "C", "C", "C", "C", "C", "C", "C", "C", "C", "C", "C", "C", "C", "C", "C", "C", "C", "C", "C", "C", "C", "C", "C", "C", "C", "C", "C", "C", "C", "C", "C", "C", "C", "C", "C", "C", "C", "C", "C", "C", "C", "C", "C", "C", "C", "C", "C", "C", "C", "C", "O", "O", "O", "O", "O", "O", "O", "O", "Hf", "Hf", "Hf", "Ge", "Ge", "Ge", "Ge", "Hf", "Hf", "Hf", "Hf", "Hf", "Ge", "Ge", "Ge", "Ge", "Hf", "Hf", "Hf", "Hf", "Hf", "Hf"], "cartesian_positions_angstrom": [[-1.262, 2.431, -11.87], [-3.785, 6.217, -11.868], [1.262, 6.216, -11.903], [-1.26, 4.975, -11.834], [2.481, 3.695, -11.75], [0.037, 8.73, -11.746], [-1.255, 6.438, -9.632], [3.786, 6.153, -9.597], [-3.691, 3.793, -9.389], [1.188, 3.786, -9.39], [-2.441, 2.468, -8.406], [-0.061, 2.465, -8.403], [-2.447, 5.091, -8.394], [-0.067, 5.084, -8.396], [2.533, 2.541, -8.37], [-0.002, 7.579, -8.364], [2.533, 5.004, -8.36], [-0.004, 10.041, -8.36], [-2.067, 2.504, -7.06], [-0.439, 2.506, -7.063], [-2.073, 5.048, -7.053], [-0.445, 5.041, -7.056], [-0.434, 7.572, -7.042], [-2.078, 7.571, -7.044], [2.961, 5.018, -7.034], [4.604, 5.019, -7.037], [-2.438, 3.772, -6.264], [-0.075, 3.77, -6.264], [2.596, 6.286, -6.238], [-0.079, 6.3, -6.249], [-0.082, 1.254, -6.24], [-2.436, 6.305, -6.241], [2.603, 3.775, -6.222], [-0.076, 8.815, -6.224], [-3.769, 3.773, -5.423], [1.26, 3.777, -5.425], [1.256, 6.295, -5.423], [1.262, 1.261, -5.423], [-1.26, 3.78, -5.277], [-1.256, 6.295, -5.262], [3.773, 6.296, -5.256], [-1.255, 8.809, -5.249], [1.258, 2.521, -4.495], [1.261, 7.553, -4.494], [-3.775, 5.035, -4.499], [1.258, 5.035, -4.497], [-1.26, 2.524, -4.41], [-1.258, 5.034, -4.412], [3.775, 5.037, -4.404], [-1.26, 7.55, -4.402], [0.0, 0.0, -3.561], [0.0, 2.518, -3.561], [-2.518, 2.518, -3.561], [-2.518, 5.036, -3.561], [2.518, 2.518, -3.561], [2.518, 5.036, -3.561], [0.0, 5.036, -3.561], [0.0, 7.553, -3.561], [0.0, 1.259, -2.67], [0.0, 3.777, -2.67], [-2.518, 3.777, -2.67], [-2.518, 6.294, -2.67], [2.518, 3.777, -2.67], [2.518, 6.294, -2.67], [0.0, 6.294, -2.67], [0.0, 8.812, -2.67], [-3.777, 3.777, -1.78], [1.259, 1.259, -1.78], [-1.259, 1.259, -1.78], [-1.259, 3.777, -1.78], [-1.259, 6.294, -1.78], [3.777, 3.777, -1.78], [1.259, 3.777, -1.78], [1.259, 6.294, -1.78], [-3.777, 5.036, -0.89], [1.259, 2.518, -0.89], [-1.259, 2.518, -0.89], [-1.259, 5.036, -0.89], [-1.259, 7.553, -0.89], [3.777, 5.036, -0.89], [1.259, 5.036, -0.89], [1.259, 7.553, -0.89], [-2.518, 2.518, 0.0], [-2.518, 5.036, 0.0], [0.0, 0.0, 0.0], [0.0, 2.518, 0.0], [0.0, 5.036, 0.0], [0.0, 7.553, 0.0], [2.518, 2.518, 0.0], [2.518, 5.036, 0.0], [-2.518, 3.777, 0.89], [-2.518, 6.294, 0.89], [0.0, 1.259, 0.89], [0.0, 3.777, 0.89], [0.0, 6.294, 0.89], [0.0, 8.812, 0.89], [2.518, 3.777, 0.89], [2.518, 6.294, 0.89], [-1.259, 1.259, 1.78], [-1.259, 3.777, 1.78], [-3.777, 3.777, 1.78], [1.259, 1.259, 1.78], [1.259, 3.777, 1.78], [1.259, 6.294, 1.78], [-1.259, 6.294, 1.78], [3.777, 3.777, 1.78], [-1.259, 2.518, 2.67], [-1.259, 5.036, 2.67], [-3.777, 5.036, 2.67], [1.259, 2.518, 2.67], [1.259, 5.036, 2.67], [1.259, 7.553, 2.67], [-1.259, 7.553, 2.67], [3.777, 5.036, 2.67], [0.0, 0.0, 3.561], [0.0, 2.518, 3.561], [-2.518, 2.518, 3.561], [-2.518, 5.036, 3.561], [2.518, 2.518, 3.561], [2.518, 5.036, 3.561], [0.0, 5.036, 3.561], [0.0, 7.553, 3.561], [-2.517, 3.77, 4.406], [-0.015, 8.805, 4.417], [0.007, 3.77, 4.419], [2.518, 3.782, 4.416], [-2.522, 6.296, 4.486], [-0.013, 1.262, 4.483], [-0.0, 6.3, 4.486], [2.511, 6.306, 4.5], [1.249, 8.805, 5.249], [-1.256, 3.774, 5.258], [3.746, 3.775, 5.301], [1.292, 3.776, 5.292], [1.24, 1.255, 5.396], [-1.251, 6.296, 5.402], [1.247, 6.309, 5.423], [-1.26, 1.281, 5.425], [-3.767, 4.955, 6.196], [-1.266, 4.961, 6.204], [3.782, 5.0, 6.248], [-1.261, 7.6, 6.255], [1.271, 2.564, 6.236], [1.258, 4.994, 6.244], [1.258, 7.648, 6.27], [-1.259, 2.612, 6.273], [-2.518, 4.59, 6.983], [-0.023, 4.618, 7.031], [0.029, 9.666, 7.04], [0.028, 2.987, 7.042], [-2.524, 3.064, 7.073], [-0.01, 8.022, 7.066], [2.519, 4.899, 7.122], [2.518, 2.573, 7.165], [2.515, 3.754, 7.889], [2.493, 5.834, 8.111], [-2.533, 6.711, 8.169], [-4.852, 5.079, 8.365], [-0.161, 5.026, 8.354], [0.104, 2.64, 8.348], [-0.054, 7.662, 8.381], [-2.546, 2.948, 8.617], [-2.72, 5.056, 9.118], [-0.992, 1.481, 9.372], [0.858, 6.339, 9.385], [2.647, 4.986, 11.276], [-1.174, 6.271, 11.306], [-1.072, 3.709, 11.335], [-4.781, 5.022, 11.377], [1.425, 2.509, 11.493], [-2.816, 4.937, 13.204], [-1.064, 8.293, 13.168], [0.627, 5.037, 13.169], [-1.133, 1.707, 13.185], [-4.831, 4.996, 15.028], [-1.094, 6.309, 15.036], [2.64, 4.987, 15.011], [-1.08, 3.684, 15.048], [1.424, 7.511, 15.152], [1.426, 2.476, 14.974], [-2.812, 5.017, 16.866], [-1.109, 8.338, 16.896], [0.638, 4.984, 16.868], [-1.077, 1.645, 16.888]]}, "structure_relaxed_in_r2scan": {"lattice_angstrom": [[5.035, 5.035, 0.0], [-5.035, 5.035, 0.0], [0.183, 1.344, 30.589]], "species": ["Ge", "Hf", "Hf", "Ge", "Ge", "Ge", "Hf", "Hf", "Hf", "Hf", "O", "O", "O", "O", "O", "O", "O", "O", "C", "C", "C", "C", "C", "C", "C", "C", "C", "C", "C", "C", "C", "C", "C", "C", "C", "C", "C", "C", "C", "C", "C", "C", "C", "C", "C", "C", "C", "C", "C", "C", "C", "C", "C", "C", "C", "C", "C", "C", "C", "C", "C", "C", "C", "C", "C", "C", "C", "C", "C", "C", "C", "C", "C", "C", "C", "C", "C", "C", "C", "C", "C", "C", "C", "C", "C", "C", "C", "C", "C", "C", "C", "C", "C", "C", "C", "C", "C", "C", "C", "C", "C", "C", "C", "C", "C", "C", "C", "C", "C", "C", "C", "C", "C", "C", "C", "C", "C", "C", "C", "C", "C", "C", "C", "C", "C", "C", "C", "C", "C", "C", "C", "C", "C", "C", "C", "C", "C", "C", "C", "C", "C", "C", "C", "C", "C", "C", "C", "C", "C", "C", "C", "C", "C", "C", "O", "O", "O", "O", "O", "O", "O", "O", "Hf", "Hf", "Hf", "Ge", "Ge", "Ge", "Ge", "Hf", "Hf", "Hf", "Hf", "Hf", "Ge", "Ge", "Ge", "Ge", "Hf", "Hf", "Hf", "Hf", "Hf", "Hf"], "cartesian_positions_angstrom": [[-1.266, 2.461, -11.842], [-3.791, 6.252, -11.926], [1.255, 6.254, -11.963], [-1.268, 5.013, -11.825], [2.478, 3.731, -11.729], [0.025, 8.767, -11.73], [-1.25, 6.487, -9.686], [3.781, 6.109, -9.656], [-3.692, 3.788, -9.396], [1.175, 3.777, -9.394], [-2.445, 2.464, -8.409], [-0.071, 2.46, -8.405], [-2.443, 5.092, -8.406], [-0.07, 5.091, -8.406], [2.522, 2.552, -8.362], [0.001, 7.59, -8.361], [2.519, 4.999, -8.358], [-0.001, 10.034, -8.355], [-2.074, 2.51, -7.073], [-0.444, 2.506, -7.071], [-2.072, 5.044, -7.072], [-0.442, 5.045, -7.072], [-0.436, 7.571, -7.045], [-2.08, 7.568, -7.046], [2.953, 5.02, -7.042], [4.598, 5.019, -7.04], [-2.444, 3.776, -6.261], [-0.077, 3.775, -6.263], [2.597, 6.292, -6.242], [-0.08, 6.3, -6.244], [-0.075, 1.254, -6.24], [-2.441, 6.298, -6.244], [2.6, 3.775, -6.224], [-0.081, 8.812, -6.221], [-3.776, 3.772, -5.42], [1.257, 3.779, -5.428], [1.259, 6.291, -5.431], [1.261, 1.262, -5.423], [-1.26, 3.777, -5.275], [-1.261, 6.296, -5.263], [3.778, 6.293, -5.261], [-1.259, 8.811, -5.246], [1.257, 2.523, -4.498], [1.261, 7.546, -4.499], [-3.775, 5.035, -4.499], [1.257, 5.036, -4.499], [-1.259, 2.519, -4.413], [-1.259, 5.035, -4.414], [3.776, 5.037, -4.403], [-1.259, 7.551, -4.403], [0.0, 0.0, -3.561], [0.0, 2.518, -3.561], [-2.518, 2.518, -3.561], [-2.518, 5.036, -3.561], [2.518, 2.518, -3.561], [2.518, 5.036, -3.561], [0.0, 5.036, -3.561], [0.0, 7.553, -3.561], [0.0, 1.259, -2.67], [0.0, 3.777, -2.67], [-2.518, 3.777, -2.67], [-2.518, 6.294, -2.67], [2.518, 3.777, -2.67], [2.518, 6.294, -2.67], [0.0, 6.294, -2.67], [0.0, 8.812, -2.67], [-3.777, 3.777, -1.78], [1.259, 1.259, -1.78], [-1.259, 1.259, -1.78], [-1.259, 3.777, -1.78], [-1.259, 6.294, -1.78], [3.777, 3.777, -1.78], [1.259, 3.777, -1.78], [1.259, 6.294, -1.78], [-3.777, 5.036, -0.89], [1.259, 2.518, -0.89], [-1.259, 2.518, -0.89], [-1.259, 5.036, -0.89], [-1.259, 7.553, -0.89], [3.777, 5.036, -0.89], [1.259, 5.036, -0.89], [1.259, 7.553, -0.89], [-2.518, 2.518, 0.0], [-2.518, 5.036, 0.0], [0.0, 0.0, 0.0], [0.0, 2.518, 0.0], [0.0, 5.036, 0.0], [0.0, 7.553, 0.0], [2.518, 2.518, 0.0], [2.518, 5.036, 0.0], [-2.518, 3.777, 0.89], [-2.518, 6.294, 0.89], [0.0, 1.259, 0.89], [0.0, 3.777, 0.89], [0.0, 6.294, 0.89], [0.0, 8.812, 0.89], [2.518, 3.777, 0.89], [2.518, 6.294, 0.89], [-1.259, 1.259, 1.78], [-1.259, 3.777, 1.78], [-3.777, 3.777, 1.78], [1.259, 1.259, 1.78], [1.259, 3.777, 1.78], [1.259, 6.294, 1.78], [-1.259, 6.294, 1.78], [3.777, 3.777, 1.78], [-1.259, 2.518, 2.67], [-1.259, 5.036, 2.67], [-3.777, 5.036, 2.67], [1.259, 2.518, 2.67], [1.259, 5.036, 2.67], [1.259, 7.553, 2.67], [-1.259, 7.553, 2.67], [3.777, 5.036, 2.67], [0.0, 0.0, 3.561], [0.0, 2.518, 3.561], [-2.518, 2.518, 3.561], [-2.518, 5.036, 3.561], [2.518, 2.518, 3.561], [2.518, 5.036, 3.561], [0.0, 5.036, 3.561], [0.0, 7.553, 3.561], [-2.519, 3.771, 4.402], [-0.013, 8.805, 4.419], [0.01, 3.769, 4.415], [2.522, 3.78, 4.422], [-2.516, 6.297, 4.486], [-0.001, 1.265, 4.488], [0.003, 6.301, 4.487], [2.514, 6.302, 4.499], [1.251, 8.81, 5.252], [-1.255, 3.773, 5.25], [3.749, 3.775, 5.309], [1.29, 3.776, 5.291], [1.249, 1.255, 5.397], [-1.245, 6.292, 5.401], [1.253, 6.313, 5.425], [-1.255, 1.275, 5.421], [-3.776, 4.957, 6.194], [-1.265, 4.957, 6.192], [3.776, 5.001, 6.257], [-1.258, 7.59, 6.268], [1.266, 2.562, 6.242], [1.25, 4.995, 6.243], [1.262, 7.654, 6.269], [-1.255, 2.613, 6.266], [-2.52, 4.612, 6.979], [-0.032, 4.617, 7.033], [0.023, 9.661, 7.051], [0.027, 2.986, 7.052], [-2.516, 3.072, 7.08], [0.0, 8.012, 7.081], [2.502, 4.915, 7.123], [2.517, 2.58, 7.176], [2.516, 3.774, 7.89], [2.446, 5.863, 8.091], [-2.526, 6.745, 8.207], [-4.855, 5.077, 8.364], [-0.219, 5.02, 8.354], [0.114, 2.633, 8.356], [0.012, 7.621, 8.38], [-2.493, 2.973, 8.595], [-2.646, 5.053, 9.104], [-1.025, 1.469, 9.334], [0.773, 6.276, 9.496], [2.657, 5.12, 11.387], [-1.193, 6.339, 11.359], [-1.072, 3.779, 11.367], [-4.769, 5.192, 11.43], [1.43, 2.633, 11.506], [-2.8, 4.977, 13.234], [-1.015, 8.395, 13.206], [0.635, 5.124, 13.226], [-1.157, 1.817, 13.269], [-4.806, 5.086, 15.066], [-1.09, 6.409, 15.063], [2.64, 5.075, 15.079], [-1.074, 3.772, 15.11], [1.434, 7.595, 15.294], [1.437, 2.574, 15.045], [-2.814, 5.098, 16.943], [-1.098, 8.419, 16.948], [0.647, 5.065, 16.944], [-1.069, 1.727, 16.954]]}}], "notes_on_the_results": {"notes": ["the search could add or remove atoms at the chemical potentials given, as if from a reservoir, and the interface energy includes what that gained; had the two crystals been their only source, with pure elements left over, the same cells would give −4.49 J/m², or less if those elements reacted in turn"]}, "run_times": ["structure search with the learned potential PET-MAD, 3 runs (184 to 246 atoms): 895 to 1,309 s each on 16 vCPUs (AMD EPYC, Intel Xeon).", "r²SCAN relaxation in our DFT code (184 atoms): 289 s on 16 vCPUs (Intel Xeon).", "r²SCAN single point in our DFT code (184 atoms): 528 s on 16 vCPUs (Intel Xeon)."]}